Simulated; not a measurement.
{"title": "On Ni(111) with an adatom, one Ni atom takes 2 Cl and then 2 py", "sort": "ligands on a metal's adatom", "process": "A model of a step in thermal atomic layer etching. Materials and reagents are varied systematically, so this pair needn't be a known or workable etch.", "surface": "Ni(111) with an adatom. The reacting atom is the added Ni. It starts with 3 Ni as neighbours.", "notation": "Each energy is that of its equation's right side less the left, so it's negative where energy is released. What isn't in square brackets is a gas. py is pyridine.", "series": [{"series": "On metals with an adatom, a metal atom takes 2 Cl and then 2 py", "what_changes": "the surface", "here": "Ni(111) with an adatom"}, {"series": "On a face-centred cubic metal's (111) face with an adatom, a metal atom takes 2 Cl and then 2 py", "what_changes": "the metal", "here": "Ni"}, {"series": "On Ni(111) with an adatom, one Ni atom takes 2 Cl and then 2 of a neutral base", "what_changes": "the ligand", "here": "py"}, {"series": "On Ni(111) with an adatom, one Ni atom takes 2 Cl and then one py after another", "what_changes": "their number", "here": 2}], "method": {"slab": "The slab was cut from the crystal at r²SCAN+rVV10's lattice, with 3 atomic layers, of which the lowest is held at the bulk's places. One further atom sits where the crystal would go on. For this record DFT relaxed all but the 25 held atoms of the slab's 76 (Ni₇₆), in a periodic cell of 12.25 by 12.25 Å at 60° (1.30 nm²) that is 25 Å high.", "dft": "Plane-wave PAW DFT in our DFT code, with a cutoff of 570 eV (around which the plane waves fade out), a 3×3 mesh of k-points centred on Γ, Gaussian smearing of 0.1 eV and a dipole correction. Each gas is one molecule in a box, at the same cutoff. Structures were converged on r²SCAN+rVV10's own forces, to 0.03 eV/Å unless a doubt says otherwise, by our optimiser, in which a learned potential only chooses the next point. Each energy is then a single point with a search for lower electronic states, magnetic ones included. That search keeps the metal's magnetic order.", "search": "Each changed surface was searched with the potential PET-MAD-S 1.6, learned from r²SCAN without spin, with D3(BJ) added, in 144 relaxations from random starts, short hot dynamics and ligands placed anew. The lowest forms were then annealed and ranked again by a second learned potential, for further starts. Only forms in which every ligand is whole and bonded to the reacting atom, and no other metal atom has moved by over 1.6 Å, were counted. Each ligand also had to be no more than 0.3 Å further from the adatom than from the terrace. Molecules' shapes and spins were searched with the learned potential OrbMol-v2. DFT relaxed the lowest one or few of each, and its own lowest is given. A lower form may exist.", "crystal": "The bulk crystal is Ni in the space group Fm-3m, relaxed in r²SCAN+rVV10, with a 23×23×23 mesh of k-points."}, "known_errors": ["This sort of step hasn't been checked against measurements on surfaces.", "A search with twice the effort and another seed led DFT to a form of one of the changed surfaces over 0.1 eV lower in 11 of 46 repeated cases (by up to 1.33 eV). Those repeats were made without any deeper search. On halides, slabs with 1.5 to 2.1 times the atoms changed 12 cases' energies by 0.076 eV on average (2.1% of their mean size), and by at most 0.22. VASP, on the same structures and where it found the same total moments, changed 26 cases' energies by 0.035 eV on average (1.3% of their mean size), and by at most 0.18. A finer k-mesh changed 24 cases' energies by 0.007 eV on average (0.2% of their mean size), and by at most 0.08.", "Molecules and crystals passed our check of the changes between like cases, against measured or tabulated enthalpies, which include the vibrations that these energies lack. r²SCAN+rVV10's mean errors, with their shares of the enthalpies' mean size, were 0.17 eV (5%) for 19 sublimations of halides, 0.10 eV (9%) for 13 gaseous dimers and adducts, 0.31 eV (33%) for 9 gas reactions that each exchange two to four F for Cl (half of it from InF₃ alone) and 0.33 eV (35%) for 4 reactions that form gaseous acetylacetonates. In the first two groups its values mostly lie above the enthalpies. On r²SCAN+rVV10's structures the four shares were 4, 8, 50 and 52% in HSE06-D3(BJ); 11, 10, 39 and 46% in rev-vdW-DF2; 43, 42, 41 and 53% in RPBE; 4, 5, 35 and 24% in ωB97M-V.", "Energies are electronic ones, extrapolated to no smearing, with no zero-point, thermal or entropy terms and no spin–orbit coupling. They hold for this slab and coverage, and the slab's size wasn't varied for this case.", "These are differences between minima. No barrier was calculated, nor any decomposition of the ligands, and each gas is the one written molecule, though some would condense or form larger ones."], "doubts": ["Some of these results are doubtful; see the notes after them."], "values": [{"quantity": "energy of the whole removal from this site", "definition": "[the starting surface] + 2 HCl + 2 pyridine → [the surface without its Ni atom] + NiCl₂(py)₂ + H₂", "eV": {"r²SCAN+rVV10": -2.94, "rev-vdW-DF2": -1.91, "RPBE": -1.54}, "agreement": "The 2 methods with dispersion agree on the sign, and span 1.03 eV, or 35% of r²SCAN+rVV10's value. RPBE, without dispersion, has the same sign as r²SCAN+rVV10."}, {"quantity": "energy of the whole removal from the bulk crystal", "definition": "[one Ni atom's share of the bulk crystal] + 2 HCl + 2 pyridine → NiCl₂(py)₂ + H₂", "eV": {"r²SCAN+rVV10": -1.64, "rev-vdW-DF2": -0.77, "RPBE": -0.54}, "agreement": "The 2 methods with dispersion agree on the sign, and span 0.87 eV, or 53% of r²SCAN+rVV10's value. RPBE, without dispersion, has the same sign as r²SCAN+rVV10."}], "notes": ["In 144 relaxations, from the site as it was prepared, the potential found no minimum for the Ni atom with 2 Cl and 2 py on it, or for a state on the way to it. Most often a ligand was no longer bonded to the reacting atom. So the values that need it aren't given.", "In the search for the surface with 2 Cl and 1 py on its Ni atom, the learned potential met a form 0.54 eV below its own lowest, in which a ligand was no longer bonded to the reacting atom, and which DFT didn't calculate. That form was passed over, so the state may be metastable.", "For NiCl₂(py)₂, a form whose total moment is 2 μB smaller lies only 0.20 eV higher in r²SCAN+rVV10. The other methods didn't calculate it."], "states": {"about": "All of these are r²SCAN+rVV10's, unless a key names another method. An atom's number is its place in the cell, and a bonded neighbour is any atom within about 1.3 times the sum of the covalent radii. Atoms' moments are Hirshfeld's. Where a molecule has no bound empty level, its LUMO is a state of its box. A d band's centre is taken from 10 eV below the Fermi level to 5 eV above. The dipole is the whole cell's, and is positive where its positive end is on top. Numbers differ from state to state. Positions are those of the reacting atom, its ligands and their bonded neighbours, or of the atoms around a vacancy, with the vacuum along +z.", "each": [{"state": "the starting surface", "formula": "Ni₇₆", "bonded_neighbours_Å": {"Ni76": "Ni68 2.29, Ni63 2.29, Ni64 2.29"}, "bonds_that_tie_it_to_the_surface_Å": {"Ni76": [2.29, 2.29, 2.29]}, "bader_charges_e": {"Ni76": 0.11}, "moments_muB": {"cell": 57.76, "Ni76": 0.97}, "work_function_eV": 4.6, "d_band_centres_from_the_fermi_level_eV": {"Ni76": -1.44}, "cell's_moment_by_method_muB": {"r²SCAN+rVV10": 57.8, "rev-vdW-DF2": 52.6, "RPBE": 52.8}, "dipole_e_Å": 0.22, "positions_Å": "Ni63 7.34 4.24 9.96; Ni64 9.81 4.24 9.96; Ni68 8.58 6.38 9.96; Ni76 8.57 4.95 11.76"}, {"state": "the surface with 2 Cl and 1 py on its Ni atom", "formula": "Ni₇₆C₅H₅NCl₂", "other_starts_relaxed_by_dft_lie_higher_by_eV": [0.0, 0.01, 0.14], "bonded_neighbours_Å": {"Ni76": "N79 2.00, Cl77 2.22, Cl78 2.24, Ni63 2.40, Ni68 2.57"}, "bonds_that_tie_it_to_the_surface_Å": {"Ni76": [2.4, 2.57]}, "ligands'_bonds_to_metal_atoms_Å": ["Cl: Cl77–Ni67 2.31, Cl77–Ni76 2.22", "Cl: Cl78–Ni59 2.39, Cl78–Ni76 2.24", "py: N79–Ni68 2.06, N79–Ni76 2.00, C80–Ni73 2.13, C81–Ni73 2.04, C82–Ni74 2.04, C83–Ni69 2.11, C84–Ni69 2.01"], "rise_from_its_starting_place_Å": 0.33, "bader_charges_e": {"Ni76": 0.72, "Cl77": -0.58, "Cl78": -0.58, "N79": -1.19, "sum over the ligands": -1.75}, "moments_muB": {"cell": 57.39, "Ni76": 1.1, "Cl77": 0.07, "Cl78": 0.06, "N79": 0.01}, "work_function_eV": 4.37, "d_band_centres_from_the_fermi_level_eV": {"Ni76": -2.1}, "dipole_e_Å": 0.39}, {"state": "pyridine", "formula": "C₅H₅N", "bader_charges_e": {"N1": -1.24}}, {"state": "the surface without its Ni atom", "formula": "Ni₇₅", "moments_muB": {"cell": 57.36}, "work_function_eV": 4.89, "dipole_e_Å": 0.0}, {"state": "NiCl₂(py)₂", "formula": "NiC₁₀H₁₀N₂Cl₂", "other_starts_relaxed_by_dft_lie_higher_by_eV": [0.2], "bonded_neighbours_Å": {"Ni1": "N15 2.00, N4 2.00, Cl2 2.20, Cl3 2.20"}, "bader_charges_e": {"Ni1": 1.14, "Cl2": -0.69, "Cl3": -0.69, "N4": -1.3, "N15": -1.3}, "moments_muB": {"molecule": 2.0, "Ni1": 1.66}, "homo_lumo_gap_eV": {"r²SCAN+rVV10": 2.26}, "positions_Å": "Ni1 10.87 7.80 8.20; Cl2 12.45 8.55 6.87; Cl3 9.52 6.07 8.43; N4 9.61 9.35 8.35; C5 9.89 10.53 7.77; C6 9.04 11.62 7.88; C7 7.88 11.49 8.63; C8 7.60 10.28 9.23; C9 8.49 9.23 9.07; H10 10.81 10.56 7.20; H11 9.30 12.55 7.39; H12 7.20 12.33 8.74; H13 6.70 10.13 9.82; H14 8.31 8.25 9.49; N15 11.70 7.97 10.01; C16 11.34 7.17 11.03; C17 11.89 7.30 12.29; C18 12.84 8.28 12.52; C19 13.21 9.11 11.47; C20 12.63 8.92 10.23; H21 10.60 6.42 10.79; H22 11.57 6.63 13.08; H23 13.29 8.41 13.50; H24 13.96 9.89 11.59; H25 12.89 9.51 9.36"}, {"state": "HCl", "formula": "HCl", "bonded_neighbours_Å": {"H1": "Cl2 1.28"}, "bader_charges_e": {"H1": 0.29, "Cl2": -0.29}}, {"state": "H₂", "formula": "H₂", "bonded_neighbours_Å": {"H1": "H2 0.74"}, "bader_charges_e": {"H1": 0.0, "H2": 0.0}}]}, "notes_on_the_results": {"doubts": ["The relaxation of NiCl₂(py)₂ ran out of steps, with a largest force of 0.04 eV/Å."]}, "run_times": ["r²SCAN+rVV10 relaxation in our DFT code, with the learned potential PET-MAD choosing the steps, 6 runs (75 to 89 atoms): 393 to 2,352 s each on 32 vCPUs (AMD EPYC).", "r²SCAN+rVV10 single point in our DFT code, with a search for lower electronic states, 6 runs (75 to 89 atoms): 410 to 803 s each on 32 vCPUs (AMD EPYC, Intel Xeon).", "rev-vdW-DF2 single point in our DFT code, with a search for lower electronic states, 3 runs (75 to 89 atoms): 137 to 560 s each on 32 vCPUs (AMD EPYC, Intel Xeon).", "RPBE single point in our DFT code, with a search for lower electronic states, 3 runs (75 to 89 atoms): 139 to 177 s each on 32 vCPUs (AMD EPYC).", "search for low forms with the learned potential PET-MAD and D3(BJ), 5 runs (75 to 89 atoms): 993 to 1,396 s each on 16 vCPUs (AMD EPYC).", "anneals by molecular dynamics, and relaxations with a learned potential, and not DFT, 2 runs (75 to 89 atoms): 93 to 129 s each on one shared H100.", "search for a molecule's low forms with the learned potential OrbMol-v2, 4 runs (2 to 25 atoms): 9 to 1,007 s each on 8 vCPUs (AMD EPYC, Intel Xeon).", "r²SCAN+rVV10 relaxation of a molecule in our DFT code, with the learned potential OrbMol-v2 choosing the steps, 5 runs (2 to 25 atoms): 10 to 1,419 s each on 16 vCPUs (AMD EPYC).", "r²SCAN+rVV10 single point of a molecule in our DFT code, with a search for lower electronic states, 3 runs (2 to 11 atoms): 37 to 74 s each on 8 vCPUs (AMD EPYC).", "rev-vdW-DF2 single point of a molecule in our DFT code, with a search for lower electronic states, 3 runs (2 to 11 atoms): 16 to 30 s each on 8 vCPUs (AMD EPYC).", "RPBE single point of a molecule in our DFT code, with a search for lower electronic states, 3 runs (2 to 11 atoms): 8 to 16 s each on 8 vCPUs (AMD EPYC).", "r²SCAN+rVV10 single point of a molecule in our DFT code, with a search for lower electronic states, 2 runs (25 atoms): 103 to 122 s each on 16 vCPUs (AMD EPYC).", "rev-vdW-DF2 single point of a molecule in our DFT code, with a search for lower electronic states (25 atoms): 73 s on 16 vCPUs (AMD EPYC).", "RPBE single point of a molecule in our DFT code, with a search for lower electronic states (25 atoms): 47 s on 16 vCPUs (AMD EPYC).", "r²SCAN+rVV10 single point of the bulk crystal in our DFT code, with a search for lower electronic states (1 atoms): 4 s on 16 vCPUs (AMD EPYC).", "rev-vdW-DF2 single point of the bulk crystal in our DFT code, with a search for lower electronic states (1 atoms): 5 s on 16 vCPUs (AMD EPYC).", "RPBE single point of the bulk crystal in our DFT code, with a search for lower electronic states (1 atoms): 5 s on 16 vCPUs (AMD EPYC)."]}